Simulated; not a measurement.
{"formula": "EuSc3(BO3)4", "space_group": "C2/c", "property": "electric field gradients and quadrupole couplings", "method": {"name": "r²SCAN", "program": "dft", "known_error": "In our tests on 74 crystals, none a known magnet or with a U, 83 quadrupole couplings lay typically 10% from the measured ones, but small ones can be far off, and in four salts with nearly degenerate d orbitals Fe's Mössbauer splittings were mostly 1.6 to 3 times too large."}, "notes": ["The gradients are for atoms at rest. Vzz is the tensor's principal value of largest size. A coupling is the size of eQVzz/h, for the isotope's tabulated quadrupole moment Q (Stone, IAEA, INDC(NDS)-0833, 2021). A site's number counts its element's sites in the structure's order.", "Spin–orbit coupling is left out, which can move the gradients at and beside Eu. In our tests it moved some heavy elements' by next to nothing, and Bi's in Bi₂Se₃ by over half.", "The gradients are those of the magnetic state, whose order, uneven filling of the orbitals or slight distortion can give a site a gradient or an asymmetry that the structure's symmetry forbids. Where it makes a site's atoms differ, the largest is given. An NQR line leaves out the hyperfine field of that order, which would split it.", "The remaining notes are on the crystal's structure and ground state.", "r²SCAN puts Eu's filled 4f levels too high, which narrows the gap of a compound of divalent Eu or closes it, and its volume can be 5% too small. It also binds trivalent Eu too weakly, by about 0.6 eV for each Eu atom beyond its usual error, in our test against measurement.", "Beside the open 4f shell of trivalent Ce, Eu or Yb, the gap in r²SCAN usually opens at the 4f levels, and was 4 to 8 times too narrow in our tests on five oxides.", "r²SCAN can choose the wrong magnetic order, or give one to a crystal that really has none."], "caution": "Some of these results are doubtful; see the notes after them.", "structure": {"cell": {"a": 7.599, "b": 9.876, "c": 12.04, "beta": 105.32}, "sites": [["Eu", "4e", 0, 0.0421, 0.25], ["Sc", "4e", 0, 0.5703, 0.25], ["Sc", "8f", 0.0479, 0.2493, 0.5272], ["B", "8f", 0.2023, 0.3026, 0.2253], ["B", "8f", 0.2422, 0.0239, 0.9977], ["O", "8f", 0.065, 0.2382, 0.1465], ["O", "8f", 0.0928, 0.0869, 0.9263], ["O", "8f", 0.1171, 0.4036, 0.932], ["O", "8f", 0.1665, 0.2787, 0.7057], ["O", "8f", 0.2095, 0.4401, 0.2412], ["O", "8f", 0.2526, 0.3847, 0.5051]], "relaxed_in": "r²SCAN", "starting_structure": "a measured one from the Crystallography Open Database"}, "values": {"sites": {"Eu": {"Vzz_1e21_V_per_m2": null}, "Sc1": {"Vzz_1e21_V_per_m2": -2.61, "asymmetry": 0.39, "isotope": "45Sc", "quadrupole_coupling_size_MHz": 13.9, "highest_NQR_line_MHz": 2.93}, "Sc2": {"Vzz_1e21_V_per_m2": -2.3, "asymmetry": 0.91, "isotope": "45Sc", "quadrupole_coupling_size_MHz": 12.2, "highest_NQR_line_MHz": 2.39}, "B1": {"Vzz_1e21_V_per_m2": 2.77, "asymmetry": 0.08, "Vzz_axis": "at 88° to its shortest bond (to O)", "isotope": "11B", "quadrupole_coupling_size_MHz": 2.72, "highest_NQR_line_MHz": 1.36}, "B2": {"Vzz_1e21_V_per_m2": 2.77, "asymmetry": 0.03, "Vzz_axis": "at 89° to its shortest bond (to O)", "isotope": "11B", "quadrupole_coupling_size_MHz": 2.72, "highest_NQR_line_MHz": 1.36}, "O1": {"Vzz_1e21_V_per_m2": -5.32, "asymmetry": 0.85, "isotope": "17O", "quadrupole_coupling_size_MHz": 3.29, "highest_NQR_line_MHz": 0.893}, "O2": {"Vzz_1e21_V_per_m2": -5.0, "asymmetry": 0.98, "isotope": "17O", "quadrupole_coupling_size_MHz": 3.09, "highest_NQR_line_MHz": 0.822}, "O3": {"Vzz_1e21_V_per_m2": -5.83, "asymmetry": 0.9, "isotope": "17O", "quadrupole_coupling_size_MHz": 3.61, "highest_NQR_line_MHz": 0.971}, "O4": {"Vzz_1e21_V_per_m2": -5.06, "asymmetry": 0.98, "isotope": "17O", "quadrupole_coupling_size_MHz": 3.13, "highest_NQR_line_MHz": 0.831}, "O5": {"Vzz_1e21_V_per_m2": -5.48, "asymmetry": 0.89, "isotope": "17O", "quadrupole_coupling_size_MHz": 3.39, "highest_NQR_line_MHz": 0.914}, "O6": {"Vzz_1e21_V_per_m2": -5.67, "asymmetry": 0.93, "isotope": "17O", "quadrupole_coupling_size_MHz": 3.51, "highest_NQR_line_MHz": 0.938}}}, "ground_state": {"method": "r²SCAN", "program": "dft", "energy_above_hull_meV_per_atom": 11, "magnetic_order": "ferromagnetic", "kind_of_order_is_decided_in_this_method": false}, "notes_on_the_results": {"notes": ["In 10²¹ V/m², Vzz comes out as +7.85 (asymmetry 0.80) at Eu. That isn't given as a value, since the f shell isn't half full, and this calculation can't be relied on for which of its orbitals are filled.", "By Löwdin's projections, B1's p orbital along the axis of Vzz holds 0.51 electrons, and the two across it 0.64 each on average; B2's p orbital along the axis of Vzz holds 0.51 electrons, and the two across it 0.64 each on average. These counts move charge from anions to cations, so they compare only between sites with like neighbours, and to about 0.03 electron. In our tests an imbalance of under 0.2 electron followed the gradient poorly.", "Where the asymmetry is near 1, Vzz's sign and axis say little.", "The remaining notes are on the crystal's structure and ground state.", "Its Eu has a moment of about 6 μB, which marks it as trivalent, or nearly so. The real trivalent ion has no moment in its ground state, since its orbital moment, which is left out here, cancels its spin. r²SCAN also puts its one empty majority-spin 4f level at or just above the Fermi level, which closes any real gap or makes it far too narrow.", "The magnetic order is undecided, since the lowest states are too close to rank with confidence."]}, "run_times": {"this_property": ["r²SCAN single point with electric field gradients (40 atoms, 96 k-points, spin-polarised): 1.9 min on 16 vCPUs (AMD EPYC).", "r²SCAN single point (40 atoms, 96 k-points, spin-polarised): 2.1 min on 16 vCPUs (AMD EPYC).", "Together these used 64 vCPU-minutes."]}}